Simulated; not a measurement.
{"formula": "V5O12", "space_group": "C2", "property": "infrared spectrum", "method": {"name": "r²SCAN+U (U = 1 eV on V), from the harmonic vibrations at Γ and the Born charges, with those charges from Berry phases, and with the electronic permittivity in HSE06", "program": "dft", "known_error": "In our tests of r²SCAN on 200 measured infrared and Raman lines of 41 crystals, half of the frequencies were within 1.6% and nine in ten within 7%, soft ones worst, but no intensity was compared with a measurement; none of those tests was on a magnet."}, "notes": ["In our tests HSE06's electronic permittivity was 5% below the measured one in MnO, and 7 to 25% below PBEsol+U's in four oxides.", "By symmetry, the optical modes are 24A + 24B, seen in both Raman and infrared spectra.", "Only a few kinds of bond are examined in naming a mode's motion, so it may also stretch others.", "The lines are at their harmonic, transverse frequencies. Stability away from Γ wasn't calculated. Intensities are areas, averaged over directions and for a mole of the formula as it's written. A relative one has the largest as 100. Brackets give the direction of the field that is absorbed. Only the main shares of the kinetic energy are given.", "The remaining notes are on the crystal's structure and ground state.", "r²SCAN+U can choose the wrong magnetic order, or give one to a crystal that really has none.", "A U can give moments to a compound with one d electron that really has none, as it does the metal SrVO₃, and VO₂, whose ions really pair."], "caution": "The crystal's structure or ground state is in some doubt; see the notes after the results.", "values": {"infrared_active_lines": 48, "strongest_line_cm-1": 650, "its_intensity_km_per_mol": 7747, "total_intensity_km_per_mol": 29483, "highest_polar_longitudinal_frequency_cm-1": 1074, "lines": [{"frequency_cm-1": 64, "symmetry": "B (⊥ b)", "relative_intensity": 0, "raman_active": true, "kinetic_energy": "O 57%, V 43%"}, {"frequency_cm-1": 88, "symmetry": "A (∥ b)", "relative_intensity": 0, "raman_active": true, "kinetic_energy": "O 56%, V 44%"}, {"frequency_cm-1": 97, "symmetry": "A (∥ b)", "relative_intensity": 0, "raman_active": true, "kinetic_energy": "O 79%, V 21%"}, {"frequency_cm-1": 108, "symmetry": "A (∥ b)", "relative_intensity": 0, "raman_active": true, "kinetic_energy": "O 78%, V 22%"}, {"frequency_cm-1": 109, "symmetry": "B (⊥ b)", "relative_intensity": 1, "raman_active": true, "kinetic_energy": "O 75%, V 25%"}, {"frequency_cm-1": 118, "symmetry": "B (⊥ b)", "relative_intensity": 1, "raman_active": true, "kinetic_energy": "O 54%, V 46%"}, {"frequency_cm-1": 132, "symmetry": "A (∥ b)", "relative_intensity": 0, "raman_active": true, "kinetic_energy": "O 55%, V 45%"}, {"frequency_cm-1": 162, "symmetry": "A (∥ b)", "relative_intensity": 3, "raman_active": true, "kinetic_energy": "V 51%, O 49%"}, {"frequency_cm-1": 169, "symmetry": "B (⊥ b)", "relative_intensity": 2, "raman_active": true, "kinetic_energy": "O 55%, V 45%"}, {"frequency_cm-1": 174, "symmetry": "B (⊥ b)", "relative_intensity": 4, "raman_active": true, "kinetic_energy": "O 63%, V 37%"}, {"frequency_cm-1": 202, "symmetry": "B (⊥ b)", "relative_intensity": 0, "raman_active": true, "kinetic_energy": "O 66%, V 34%"}, {"frequency_cm-1": 207, "symmetry": "A (∥ b)", "relative_intensity": 1, "raman_active": true, "kinetic_energy": "O 64%, V 36%"}, {"frequency_cm-1": 207, "symmetry": "B (⊥ b)", "relative_intensity": 0, "raman_active": true, "kinetic_energy": "O 86%"}, {"frequency_cm-1": 222, "symmetry": "A (∥ b)", "relative_intensity": 0, "raman_active": true, "kinetic_energy": "O 56%, V 44%"}, {"frequency_cm-1": 225, "symmetry": "B (⊥ b)", "relative_intensity": 3, "raman_active": true, "kinetic_energy": "O 57%, V 43%"}, {"frequency_cm-1": 240, "symmetry": "A (∥ b)", "relative_intensity": 0, "raman_active": true, "kinetic_energy": "O 82%, V 18%"}, {"frequency_cm-1": 270, "symmetry": "A (∥ b)", "relative_intensity": 2, "raman_active": true, "kinetic_energy": "O 75%, V 25%"}, {"frequency_cm-1": 270, "symmetry": "B (⊥ b)", "relative_intensity": 4, "raman_active": true, "kinetic_energy": "O 79%, V 21%"}, {"frequency_cm-1": 282, "symmetry": "B (⊥ b)", "relative_intensity": 13, "raman_active": true, "kinetic_energy": "O 61%, V 39%"}, {"frequency_cm-1": 295, "symmetry": "B (⊥ b)", "relative_intensity": 0, "raman_active": true, "kinetic_energy": "O 87%"}, {"frequency_cm-1": 295, "symmetry": "A (∥ b)", "relative_intensity": 9, "raman_active": true, "kinetic_energy": "O 67%, V 33%"}, {"frequency_cm-1": 308, "symmetry": "B (⊥ b)", "relative_intensity": 1, "raman_active": true, "kinetic_energy": "O 91%"}, {"frequency_cm-1": 311, "symmetry": "A (∥ b)", "relative_intensity": 0, "raman_active": true, "kinetic_energy": "O 86%"}, {"frequency_cm-1": 327, "symmetry": "B (⊥ b)", "relative_intensity": 15, "raman_active": true, "kinetic_energy": "O 74%, V 26%"}, {"frequency_cm-1": 336, "symmetry": "A (∥ b)", "relative_intensity": 2, "raman_active": true, "kinetic_energy": "O 81%, V 19%"}, {"frequency_cm-1": 344, "symmetry": "A (∥ b)", "relative_intensity": 0, "raman_active": true, "kinetic_energy": "O 89%"}, {"frequency_cm-1": 367, "symmetry": "B (⊥ b)", "relative_intensity": 2, "raman_active": true, "kinetic_energy": "O 95%"}, {"frequency_cm-1": 373, "symmetry": "A (∥ b)", "relative_intensity": 0, "raman_active": true, "kinetic_energy": "O 89%"}, {"frequency_cm-1": 402, "symmetry": "A (∥ b)", "relative_intensity": 3, "raman_active": true, "kinetic_energy": "O 90%"}, {"frequency_cm-1": 408, "symmetry": "B (⊥ b)", "relative_intensity": 0, "raman_active": true, "kinetic_energy": "O 94%"}, {"frequency_cm-1": 432, "symmetry": "B (⊥ b)", "relative_intensity": 36, "raman_active": true, "kinetic_energy": "O 78%, V 22%", "motion": "stretches V–O"}, {"frequency_cm-1": 466, "symmetry": "A (∥ b)", "relative_intensity": 1, "raman_active": true, "kinetic_energy": "O 91%"}, {"frequency_cm-1": 516, "symmetry": "B (⊥ b)", "relative_intensity": 6, "raman_active": true, "kinetic_energy": "O 59%, V 41%", "motion": "stretches V–O"}, {"frequency_cm-1": 546, "symmetry": "A (∥ b)", "relative_intensity": 0, "raman_active": true, "kinetic_energy": "O 55%, V 45%"}, {"frequency_cm-1": 598, "symmetry": "B (⊥ b)", "relative_intensity": 16, "raman_active": true, "kinetic_energy": "V 57%, O 43%", "motion": "stretches V–O"}, {"frequency_cm-1": 602, "symmetry": "A (∥ b)", "relative_intensity": 0, "raman_active": true, "kinetic_energy": "O 51%, V 49%", "motion": "stretches V–O"}, {"frequency_cm-1": 650, "symmetry": "B (⊥ b)", "relative_intensity": 100, "raman_active": true, "kinetic_energy": "O 72%, V 28%", "motion": "stretches V–O"}, {"frequency_cm-1": 655, "symmetry": "A (∥ b)", "relative_intensity": 1, "raman_active": true, "kinetic_energy": "O 74%, V 26%", "motion": "stretches V–O"}, {"frequency_cm-1": 667, "symmetry": "B (⊥ b)", "relative_intensity": 46, "raman_active": true, "kinetic_energy": "O 57%, V 43%", "motion": "stretches V–O"}, {"frequency_cm-1": 687, "symmetry": "A (∥ b)", "relative_intensity": 23, "raman_active": true, "kinetic_energy": "O 71%, V 29%", "motion": "stretches V–O"}, {"frequency_cm-1": 826, "symmetry": "B (⊥ b)", "relative_intensity": 38, "raman_active": true, "kinetic_energy": "O 62%, V 38%", "motion": "stretches V–O"}, {"frequency_cm-1": 829, "symmetry": "A (∥ b)", "relative_intensity": 18, "raman_active": true, "kinetic_energy": "O 64%, V 36%", "motion": "stretches V–O"}, {"frequency_cm-1": 870, "symmetry": "B (⊥ b)", "relative_intensity": 0, "raman_active": true, "kinetic_energy": "O 73%, V 27%", "motion": "stretches V–O"}, {"frequency_cm-1": 908, "symmetry": "A (∥ b)", "relative_intensity": 15, "raman_active": true, "kinetic_energy": "O 92%", "motion": "stretches V–O"}, {"frequency_cm-1": 934, "symmetry": "B (⊥ b)", "relative_intensity": 0, "raman_active": true, "kinetic_energy": "O 97%", "motion": "stretches V–O"}, {"frequency_cm-1": 963, "symmetry": "A (∥ b)", "relative_intensity": 2, "raman_active": true, "kinetic_energy": "O 87%", "motion": "stretches V–O"}, {"frequency_cm-1": 1029, "symmetry": "A (∥ b)", "relative_intensity": 9, "raman_active": true, "kinetic_energy": "O 78%, V 22%", "motion": "stretches V–O"}, {"frequency_cm-1": 1063, "symmetry": "B (⊥ b)", "relative_intensity": 0, "raman_active": true, "kinetic_energy": "O 76%, V 24%", "motion": "stretches V–O"}]}, "structure": {"cell": {"a": 10.032, "b": 8.586, "c": 5.86, "beta": 110.25}, "sites": [["V", "2a", 0, 0, 0], ["V", "4c", 0.2001, 0.6615, 0.9807], ["V", "4c", 0.2191, 0.4819, 0.5066], ["O", "4c", 0.0999, 0.9939, 0.3267], ["O", "4c", 0.1244, 0.1659, 0.9512], ["O", "4c", 0.1329, 0.567, 0.6968], ["O", "4c", 0.1332, 0.8423, 0.9565], ["O", "4c", 0.1575, 0.5576, 0.2036], ["O", "4c", 0.1818, 0.302, 0.4836]], "relaxed_in": "r²SCAN+U (U = 1 eV on V)", "starting_structure": "a calculated one from the Alexandria database"}, "ground_state": {"method": "r²SCAN+U", "program": "dft", "energy_above_hull_meV_per_atom": 50, "magnetic_order": "antiferromagnetic"}, "notes_on_the_results": {"notes": ["The Born charges, as means over directions and each element's atoms, are 5.24 for V and −2.18 for O. A line's dipole needn't follow from the mean Born charges, since their principal values run from 2.92 to 8.73 for V and from −6.50 to −0.49 for O.", "The remaining notes are on the crystal's structure and ground state.", "Another structure of this formula, one from the Materials Project in space group P2_1/c, lies 21 meV per atom below the crystal."]}, "run_times": {"this_property": ["r²SCAN+U finite-difference Γ-point phonons with their ground state (34 atoms, 54 k-points, spin-polarised): 2.6 h on 16 vCPUs (AMD EPYC).", "r²SCAN+U single point with Berry-phase polarisation, 52 runs (34 atoms, 140 k-points, spin-polarised): 6.5 to 17 min each on 16 vCPUs (AMD EPYC), summing to 8.6 h.", "HSE06 single point (34 atoms, 20 k-points, spin-polarised): 22 min on 16 vCPUs (AMD EPYC).", "HSE06 DFPT permittivity and Born charges with their ground state (34 atoms, 20 k-points, spin-polarised): 2.3 h on 32 vCPUs (AMD EPYC).", "Together these used 257 vCPU-hours."]}}